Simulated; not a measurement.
{"material": "amorphous Hf₇₀Mg₂₄Lu₆ oxide", "family": "amorphous high-κ oxides", "design": {"base": "Hf", "second": "Lu", "second_percent": 6, "third": "Mg", "third_percent": 24, "fourth": null, "fourth_percent": 0, "nitrogen": 0}, "nominal_atomic_percent": {"Hf": 25.64, "Lu": 2.2, "Mg": 8.79, "O": 63.37}, "method": "One cell of this glass, which learned potentials quenched from the melt and DFT then relaxed. One cell's values scatter about the glass's. Springs kept the hot anions from pairing. So fast a quench leaves more disorder than a real glass has, and the composition may really crystallise or unmix. VASP then calculated the cells in r²SCAN+rVV10 at one k-point, without spin. A cell counts as relaxed if no force is over 0.15 eV/Å. A learned potential proposes how the ions follow a strain or a field, and directions in which it slides are pinned. That can leave one cell's modulus a fifth too high. The moduli are Voigt's averages, an upper bound. Neighbours are counted within 1.32 times the cation's usual distance to its three nearest anions, and their means are over the cations. The mean bond length averages each kind of bond's median. The formation energy is from the elements' crystals and molecules, whose runs had their own cutoff and k-meshes, with no correction. The electrons' responses are plain r²SCAN's. The spectrum is of independent electrons on a finer mesh, with the empty bands raised by HSE06's shift. Tauc's line is fitted where α is 30,000 to 200,000 per cm, and no gap is given where it ends well below the cells' lowest transitions. The index is at 633 nm, from ε∞ in a finite field, with that spectrum's dispersion.", "check_against_measurements": {"summary": "Against measurements on dense films and bulk glasses of oxides and oxynitrides, this method's mean error, and its root-mean-square error in a change, were: density 1% low and 5% (45 cases); Young's modulus 18% low and 21% (29 cases); index 1% high and 3% (34 cases); dielectric constant κ 3% low and 37% (76 cases); Tauc gap 13% low and 23% (31 cases, and 1 with no value). Over amorphous materials of all sorts, they were 1% high and 2% for 50 bond lengths, and 1% high and 13% for 53 coordination numbers. No formation energy or thermal conductivity was compared.", "properties": {"density": {"bar": "met", "least_change_taken_as_resolved": "12%"}, "Young's modulus": {"bar": "missed, with an error in a change of 21% (23% among films), against a bar of 11% and 64% for predicting no change", "least_change_taken_as_resolved": "26%"}, "refractive index": {"bar": "missed, with an error in a change of 4.1% among films, against a bar of 3.5% and 19% for predicting no change", "least_change_taken_as_resolved": "7%"}, "dielectric constant κ": {"bar": "missed, with an error in a change of 37% (45% among films), against a bar of 15% and 90% for predicting no change", "least_change_taken_as_resolved": "57%"}, "Tauc gap": {"bar": "missed, with an error in a change of 23%, against a bar of 9% and 39% for predicting no change", "least_change_taken_as_resolved": "26%"}, "mean bond length": {"bar": "missed, with an error in a change of 2.7% among films, against a bar of 2% and 22% for predicting no change", "least_change_taken_as_resolved": "4%"}, "mean coordination number": {"bar": "missed, with an error in a change of 13% (15% among films), against a bar of 10% and 69% for predicting no change", "least_change_taken_as_resolved": "17%"}}}, "atoms_in_the_cell": {"Hf": 26, "Lu": 2, "Mg": 9, "O": 64}, "density_g_per_cm3": 8.451, "youngs_modulus_gpa": 140.53, "mean_coordination": 6.135, "mean_bond_length_angstrom": 2.097, "formation_energy_ev_per_atom": -3.563, "static_dielectric_constant": 17.99, "refractive_index": 2.022, "tauc_gap_ev": 5.259, "bulk_modulus_gpa": 114.473, "shear_modulus_gpa": 54.242, "electronic_dielectric_constant": 3.976, "hse06_gap_between_levels_at_gamma_ev": 5.159, "failures": [], "structure_from_the_learned_potential": {"cubic_cell_side_angstrom": 10.707, "positions_angstrom": {"Hf": [[10.67, 0.054, 0.683], [3.427, 5.778, 8.125], [6.928, 7.419, 4.09], [0.046, 1.563, 5.353], [8.527, 1.533, 8.214], [6.328, 5.11, 6.66], [5.565, 3.177, 9.006], [8.827, 3.217, 0.761], [10.226, 5.95, 1.028], [8.427, 0.827, 2.933], [4.851, 10.414, 4.57], [9.439, 6.274, 6.621], [4.738, 7.9, 0.239], [4.848, 0.228, 7.792], [8.357, 4.247, 3.942], [5.015, 4.417, 3.839], [0.261, 3.684, 8.92], [0.844, 4.935, 3.757], [6.592, 10.484, 10.52], [8.874, 9.442, 5.982], [6.949, 7.787, 8.26], [1.026, 0.36, 8.096], [3.623, 7.378, 3.377], [3.006, 1.21, 10.347], [2.854, 4.938, 0.417], [9.907, 8.526, 3.11]], "Lu": [[6.253, 5.133, 0.86], [2.693, 2.467, 2.706]], "Mg": [[9.754, 8.857, 9.296], [3.537, 8.539, 7.926], [6.931, 1.841, 5.475], [1.565, 7.746, 5.478], [7.901, 7.998, 0.695], [1.605, 8.202, 0.306], [5.972, 2.062, 1.587], [3.496, 2.578, 6.323], [2.382, 9.982, 2.597]], "O": [[9.159, 8.114, 7.62], [1.426, 6.315, 0.394], [8.359, 5.175, 0.565], [10.208, 2.254, 7.278], [1.888, 0.678, 1.251], [7.542, 1.013, 0.977], [6.783, 5.424, 2.989], [7.758, 5.942, 7.835], [10.512, 5.287, 7.867], [9.043, 2.975, 9.468], [5.012, 6.295, 4.627], [3.275, 8.543, 1.542], [6.513, 0.717, 3.789], [3.539, 3.363, 4.553], [1.847, 1.439, 6.509], [10.046, 4.912, 5.15], [7.804, 9.088, 9.63], [7.067, 8.32, 6.243], [6.159, 9.054, 1.095], [4.334, 6.243, 1.528], [2.419, 7.151, 7.107], [2.61, 8.849, 4.218], [8.333, 7.345, 2.535], [10.24, 7.859, 5.232], [4.843, 0.768, 0.337], [4.477, 4.232, 7.177], [7.768, 5.904, 5.294], [4.018, 1.982, 8.553], [0.963, 2.789, 4.084], [3.553, 0.608, 3.457], [6.517, 1.064, 8.813], [7.655, 2.898, 2.5], [8.839, 2.301, 4.655], [6.453, 3.711, 5.018], [0.707, 9.24, 1.87], [4.368, 9.573, 6.406], [3.369, 7.326, 9.577], [2.273, 6.213, 4.398], [4.825, 3.513, 2.117], [9.964, 1.68, 1.634], [6.638, 3.214, 10.686], [5.283, 6.665, 7.611], [6.42, 6.921, 10.317], [6.973, 3.354, 7.578], [9.616, 0.281, 9.324], [5.308, 8.608, 3.679], [9.82, 4.406, 2.554], [8.113, 9.173, 4.124], [10.063, 0.009, 4.141], [1.188, 1.81, 9.457], [0.027, 4.121, 0.145], [10.635, 10.314, 6.643], [2.996, 2.93, 0.465], [0.193, 6.728, 2.815], [4.635, 4.81, 9.862], [2.964, 10.429, 8.575], [5.091, 1.28, 6.068], [0.868, 9.602, 9.792], [2.148, 4.556, 9.087], [9.77, 7.632, 0.107], [5.316, 9.208, 9.012], [7.961, 0.467, 6.546], [9.058, 9.891, 1.703], [2.142, 4.52, 2.274]]}}, "structure_relaxed_by_dft": {"cubic_cell_side_angstrom": 10.699, "positions_angstrom": {"Hf": [[10.649, 0.063, 0.68], [3.425, 5.77, 8.124], [6.935, 7.412, 4.103], [0.043, 1.551, 5.335], [8.498, 1.564, 8.197], [6.306, 5.126, 6.633], [5.56, 3.173, 8.992], [8.827, 3.212, 0.769], [10.214, 5.947, 1.033], [8.418, 0.809, 2.941], [4.848, 10.403, 4.572], [9.431, 6.272, 6.613], [4.733, 7.91, 0.243], [4.832, 0.22, 7.786], [8.352, 4.248, 3.938], [4.997, 4.426, 3.828], [0.26, 3.67, 8.926], [0.852, 4.93, 3.761], [6.594, 10.485, 10.511], [8.867, 9.428, 5.98], [6.945, 7.759, 8.285], [1.003, 0.374, 8.078], [3.634, 7.383, 3.382], [2.989, 1.212, 10.327], [2.852, 4.948, 0.415], [9.923, 8.521, 3.11]], "Lu": [[6.243, 5.124, 0.857], [2.685, 2.46, 2.688]], "Mg": [[9.741, 8.866, 9.291], [3.55, 8.518, 7.923], [6.915, 1.843, 5.462], [1.575, 7.753, 5.476], [7.904, 8.019, 0.723], [1.593, 8.2, 0.304], [5.963, 2.06, 1.581], [3.498, 2.572, 6.318], [2.38, 9.983, 2.591]], "O": [[9.149, 8.103, 7.625], [1.423, 6.317, 0.398], [8.352, 5.17, 0.567], [10.221, 2.222, 7.284], [1.879, 0.69, 1.253], [7.542, 1.012, 0.986], [6.768, 5.431, 2.995], [7.748, 5.926, 7.816], [10.506, 5.26, 7.841], [9.042, 2.975, 9.465], [5.039, 6.283, 4.689], [3.271, 8.549, 1.539], [6.503, 0.714, 3.788], [3.534, 3.361, 4.554], [1.85, 1.442, 6.489], [10.043, 4.895, 5.147], [7.798, 9.084, 9.63], [7.078, 8.272, 6.23], [6.153, 9.058, 1.102], [4.34, 6.253, 1.557], [2.415, 7.144, 7.104], [2.618, 8.858, 4.212], [8.35, 7.336, 2.547], [10.236, 7.854, 5.226], [4.834, 0.771, 0.312], [4.481, 4.224, 7.182], [7.783, 5.885, 5.286], [4.008, 1.984, 8.539], [0.953, 2.777, 4.063], [3.563, 0.606, 3.445], [6.505, 1.055, 8.801], [7.641, 2.902, 2.501], [8.834, 2.294, 4.655], [6.437, 3.711, 5.004], [0.709, 9.241, 1.867], [4.381, 9.544, 6.401], [3.366, 7.311, 9.58], [2.295, 6.208, 4.4], [4.816, 3.515, 2.101], [9.949, 1.677, 1.646], [6.635, 3.198, 10.67], [5.275, 6.669, 7.621], [6.42, 6.926, 10.312], [6.976, 3.331, 7.558], [9.585, 0.295, 9.316], [5.311, 8.591, 3.682], [9.815, 4.413, 2.553], [8.11, 9.185, 4.118], [10.084, 10.695, 4.118], [1.17, 1.813, 9.458], [0.026, 4.123, 0.15], [10.63, 10.292, 6.624], [2.997, 2.936, 0.442], [0.213, 6.72, 2.823], [4.633, 4.812, 9.849], [2.946, 10.42, 8.557], [5.083, 1.27, 6.062], [0.861, 9.614, 9.787], [2.136, 4.559, 9.083], [9.765, 7.645, 0.12], [5.302, 9.195, 9.018], [7.961, 0.467, 6.529], [9.044, 9.879, 1.7], [2.136, 4.531, 2.265]]}}, "run_times": ["melt and quench on the learned potential PET-MAD-S 1.6 (with VASP's single points, to correct its pressure), 6 runs (101 atoms): 6,065 to 9,370 s each on 4 vCPUs (AMD EPYC).", "r²SCAN+rVV10 relaxation in VASP, 6 runs (101 atoms): 313 to 3,295 s each on 16 vCPUs (AMD EPYC, Intel Xeon).", "r²SCAN response to a field in VASP, 4 runs (101 atoms): 1,412 to 2,659 s each on 16 vCPUs (AMD EPYC, Intel Xeon).", "r²SCAN+rVV10 force constants in VASP, 4 runs (101 atoms): 380 to 1,006 s each on 16 vCPUs (AMD EPYC, Intel Xeon).", "r²SCAN+rVV10 elastic constants in VASP, 6 runs (101 atoms): 518 to 1,839 s each on 16 vCPUs (AMD EPYC, Intel Xeon).", "HSE06 levels in VASP, 4 runs (101 atoms): 222 to 420 s each on 16 vCPUs (AMD EPYC, Intel Xeon).", "r²SCAN optical spectrum in VASP, 4 runs (101 atoms): 667 to 974 s each on 16 vCPUs (AMD EPYC, Intel Xeon)."]}